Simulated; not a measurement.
{"material": "amorphous Ti₃₈Al₃₁Nb₃₁ oxide", "family": "optical oxide films and glasses", "design": {"base": "Nb", "second": "Ti", "second_percent": 38, "third": "Al", "third_percent": 31, "fourth": null, "fourth_percent": 0}, "nominal_atomic_percent": {"Al": 10.33, "Nb": 10.33, "O": 66.67, "Ti": 12.67}, "method": "One cell of this glass, which learned potentials quenched from the melt and DFT then relaxed. One cell's values scatter about the glass's. Springs kept the hot anions from pairing. So fast a quench leaves more disorder than a real glass has, and the composition may really crystallise or unmix. VASP then calculated the cells in r²SCAN+rVV10 at one k-point, without spin. A cell counts as relaxed if no force is over 0.15 eV/Å. A learned potential proposes how the ions follow a strain or a field, and directions in which it slides are pinned. That can leave one cell's modulus a fifth too high. The moduli are Voigt's averages, an upper bound. Neighbours are counted within 1.32 times the cation's usual distance to its three nearest anions, and their means are over the cations. The mean bond length averages each kind of bond's median. The formation energy is from the elements' crystals and molecules, whose runs had their own cutoff and k-meshes, with no correction. The electrons' responses are plain r²SCAN's. The spectrum is of independent electrons on a finer mesh, with the empty bands raised by HSE06's shift. Tauc's line is fitted where α is 30,000 to 200,000 per cm, and no gap is given where it ends well below the cells' lowest transitions. The index is at 633 nm, from ε∞ in a finite field, with that spectrum's dispersion.", "check_against_measurements": {"summary": "Against measurements on dense films and bulk glasses of oxides and oxynitrides, this method's mean error, and its root-mean-square error in a change, were: density 1% low and 5% (45 cases); Young's modulus 18% low and 21% (29 cases); index 1% high and 3% (34 cases); dielectric constant κ 3% low and 37% (76 cases); Tauc gap 13% low and 23% (31 cases, and 1 with no value). Over amorphous materials of all sorts, they were 1% high and 2% for 50 bond lengths, and 1% high and 13% for 53 coordination numbers. No formation energy or thermal conductivity was compared.", "properties": {"density": {"bar": "met", "least_change_taken_as_resolved": "12%"}, "Young's modulus": {"bar": "missed, with an error in a change of 21% (23% among films), against a bar of 11% and 64% for predicting no change", "least_change_taken_as_resolved": "26%"}, "refractive index": {"bar": "missed, with an error in a change of 4.1% among films, against a bar of 3.5% and 19% for predicting no change", "least_change_taken_as_resolved": "7%"}, "dielectric constant κ": {"bar": "missed, with an error in a change of 37% (45% among films), against a bar of 15% and 90% for predicting no change", "least_change_taken_as_resolved": "57%"}, "Tauc gap": {"bar": "missed, with an error in a change of 23%, against a bar of 9% and 39% for predicting no change", "least_change_taken_as_resolved": "26%"}, "mean bond length": {"bar": "missed, with an error in a change of 2.7% among films, against a bar of 2% and 22% for predicting no change", "least_change_taken_as_resolved": "4%"}, "mean coordination number": {"bar": "missed, with an error in a change of 13% (15% among films), against a bar of 10% and 69% for predicting no change", "least_change_taken_as_resolved": "17%"}}}, "atoms_in_the_cell": {"Al": 10, "Nb": 10, "O": 64, "Ti": 12}, "density_g_per_cm3": 4.02, "youngs_modulus_gpa": 103.19, "mean_coordination": 5.094, "mean_bond_length_angstrom": 1.91, "formation_energy_ev_per_atom": -3.086, "bulk_modulus_gpa": 87.595, "shear_modulus_gpa": 39.577, "failures": [], "structure_from_the_learned_potential": {"cubic_cell_side_angstrom": 10.488, "positions_angstrom": {"Al": [[0.155, 5.89, 3.843], [8.232, 9.862, 5.461], [2.17, 0.305, 5.402], [0.703, 4.367, 7.662], [5.163, 5.698, 2.263], [5.375, 4.668, 5.223], [7.996, 9.14, 2.221], [1.715, 3.387, 5.318], [4.05, 1.905, 3.771], [6.845, 2.972, 9.701]], "Nb": [[3.588, 4.247, 8.239], [5.006, 9.681, 5.148], [9.996, 0.789, 3.009], [7.757, 6.569, 4.12], [2.483, 7.365, 8.64], [7.891, 5.051, 7.363], [6.66, 2.081, 5.629], [2.762, 10.482, 1.798], [6.26, 9.995, 9.935], [9.053, 3.831, 1.621]], "O": [[7.206, 1.281, 10.016], [2.775, 9.182, 8.84], [0.762, 3.195, 9.0], [3.272, 0.128, 3.708], [7.062, 6.02, 8.716], [4.029, 6.1, 9.357], [9.106, 2.378, 3.07], [7.128, 3.988, 5.784], [2.731, 2.016, 5.069], [4.307, 8.135, 4.35], [8.722, 9.882, 3.765], [4.699, 0.425, 9.366], [1.493, 7.404, 0.023], [9.052, 10.453, 1.438], [2.291, 4.292, 6.7], [9.705, 5.304, 7.313], [9.421, 5.255, 0.458], [1.129, 4.354, 3.958], [1.532, 9.032, 2.433], [2.709, 3.805, 0.334], [3.578, 8.957, 1.068], [9.406, 7.344, 9.46], [7.372, 6.476, 5.924], [8.006, 9.626, 9.106], [5.991, 6.593, 1.022], [1.749, 8.994, 5.314], [4.933, 4.614, 7.057], [9.593, 7.214, 4.565], [0.407, 0.712, 4.724], [0.61, 3.721, 1.539], [8.984, 5.151, 3.208], [4.304, 1.302, 1.798], [8.373, 1.137, 5.736], [7.052, 8.098, 3.46], [6.129, 5.536, 3.749], [0.771, 7.805, 7.671], [3.449, 7.253, 7.006], [1.819, 5.478, 8.604], [9.7, 2.234, 0.338], [1.315, 6.524, 5.14], [5.146, 3.43, 9.682], [7.481, 3.56, 0.783], [1.452, 0.609, 7.126], [6.557, 9.57, 1.191], [3.805, 10.316, 6.364], [5.712, 0.773, 4.304], [3.849, 5.475, 4.834], [3.296, 2.416, 8.195], [5.936, 1.649, 7.112], [1.114, 1.088, 2.021], [5.188, 3.046, 4.58], [5.623, 8.373, 9.189], [6.633, 9.339, 5.954], [0.876, 6.345, 2.262], [10.472, 9.886, 9.697], [9.468, 1.264, 8.258], [7.779, 3.497, 8.338], [9.466, 9.231, 6.549], [0.213, 3.051, 6.316], [3.13, 3.196, 2.813], [5.225, 4.036, 1.765], [3.41, 6.097, 2.179], [8.96, 7.748, 1.696], [2.315, 1.024, 10.324]], "Ti": [[2.116, 4.52, 2.286], [9.666, 8.816, 8.55], [0.395, 8.051, 5.857], [10.061, 6.914, 0.627], [2.333, 7.622, 1.625], [5.729, 6.688, 9.766], [3.125, 6.997, 5.256], [1.134, 2.58, 0.067], [9.094, 0.67, 10.02], [10.266, 1.311, 6.694], [4.274, 2.957, 0.853], [3.031, 0.571, 8.595]]}}, "structure_relaxed_by_dft": {"cubic_cell_side_angstrom": 10.494, "positions_angstrom": {"Al": [[0.143, 5.894, 3.85], [8.229, 9.869, 5.474], [2.154, 0.295, 5.407], [0.695, 4.387, 7.647], [5.174, 5.678, 2.261], [5.358, 4.676, 5.24], [8.006, 9.149, 2.229], [1.711, 3.384, 5.314], [4.051, 1.906, 3.772], [6.869, 2.968, 9.692]], "Nb": [[3.58, 4.26, 8.261], [4.977, 9.688, 5.122], [9.984, 0.799, 3.017], [7.753, 6.566, 4.123], [2.497, 7.376, 8.635], [7.898, 5.074, 7.358], [6.656, 2.087, 5.62], [2.764, 10.486, 1.796], [6.259, 9.99, 9.962], [9.084, 3.834, 1.612]], "O": [[7.219, 1.277, 10.015], [2.77, 9.2, 8.837], [0.754, 3.22, 8.985], [3.274, 0.115, 3.712], [7.084, 6.048, 8.715], [4.018, 6.096, 9.365], [9.117, 2.4, 3.089], [7.097, 4.008, 5.796], [2.717, 2.007, 5.063], [4.281, 8.134, 4.325], [8.713, 9.901, 3.773], [4.696, 0.413, 9.394], [1.525, 7.397, 0.027], [9.052, 10.472, 1.451], [2.299, 4.262, 6.713], [9.717, 5.332, 7.269], [9.459, 5.277, 0.484], [1.129, 4.359, 3.957], [1.54, 9.032, 2.43], [2.735, 3.819, 0.299], [3.592, 8.953, 1.072], [9.447, 7.314, 9.442], [7.375, 6.492, 5.934], [8.006, 9.605, 9.135], [6.013, 6.565, 1.025], [1.746, 8.987, 5.314], [4.917, 4.64, 7.073], [9.595, 7.229, 4.558], [0.392, 0.691, 4.747], [0.63, 3.716, 1.526], [8.995, 5.156, 3.224], [4.298, 1.302, 1.81], [8.377, 1.134, 5.752], [7.066, 8.094, 3.441], [6.114, 5.54, 3.76], [0.788, 7.835, 7.672], [3.469, 7.259, 6.998], [1.802, 5.507, 8.584], [9.73, 2.226, 0.343], [1.294, 6.506, 5.177], [5.17, 3.441, 9.689], [7.516, 3.573, 0.758], [1.437, 0.612, 7.126], [6.559, 9.595, 1.22], [3.793, 10.326, 6.363], [5.682, 0.793, 4.293], [3.822, 5.47, 4.834], [3.293, 2.406, 8.241], [5.931, 1.672, 7.111], [1.117, 1.078, 2.062], [5.166, 3.058, 4.597], [5.603, 8.358, 9.246], [6.613, 9.359, 5.923], [0.896, 6.352, 2.281], [10.475, 9.861, 9.73], [9.481, 1.232, 8.273], [7.792, 3.51, 8.327], [9.453, 9.216, 6.555], [0.205, 3.062, 6.309], [3.122, 3.194, 2.802], [5.25, 4.01, 1.78], [3.429, 6.082, 2.168], [9.0, 7.783, 1.682], [2.306, 1.023, 10.352]], "Ti": [[2.121, 4.532, 2.292], [9.667, 8.812, 8.562], [0.384, 8.048, 5.86], [10.104, 6.942, 0.618], [2.362, 7.623, 1.632], [5.734, 6.662, 9.774], [3.109, 7.001, 5.254], [1.157, 2.6, 0.043], [9.1, 0.665, 10.028], [10.266, 1.317, 6.69], [4.288, 2.952, 0.843], [3.046, 0.579, 8.594]]}}, "run_times": ["melt and quench on the learned potential PET-MAD-S 1.6 (with VASP's single points, to correct its pressure), 6 runs (96 to 99 atoms): 5,397 to 7,299 s each on 4 vCPUs (AMD EPYC).", "r²SCAN+rVV10 relaxation in VASP, 6 runs (96 to 99 atoms): 328 to 7,031 s each on 16 vCPUs (AMD EPYC, Intel Xeon).", "r²SCAN response to a field in VASP, 4 runs (96 to 99 atoms): 1,246 to 2,293 s each on 16 vCPUs (AMD EPYC, Intel Xeon).", "r²SCAN+rVV10 force constants in VASP, 4 runs (96 to 99 atoms): 734 to 911 s each on 16 vCPUs (AMD EPYC, Intel Xeon).", "r²SCAN+rVV10 elastic constants in VASP, 6 runs (96 to 99 atoms): 811 to 1,791 s each on 16 vCPUs (AMD EPYC, Intel Xeon).", "HSE06 levels in VASP, 4 runs (96 to 99 atoms): 226 to 263 s each on 16 vCPUs (AMD EPYC, Intel Xeon).", "r²SCAN optical spectrum in VASP, 4 runs (96 to 99 atoms): 697 to 1,377 s each on 16 vCPUs (AMD EPYC)."]}